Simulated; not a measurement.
{"film": "amorphous In–Zn oxide (In:Zn = 2:1)", "defect": "a proton", "series": "Protons in whole cells of amorphous In–Ga–Zn oxides, from film to film", "method": "Plane-wave PAW DFT in our DFT code, at the one k-point (¼, ¼, ¼) and at the film's own fixed lattice. r²SCAN found the structures, with the middle of a smooth cutoff at 330 eV in the searches and then at 540 eV. HSE06, DD-PBE0 and HISS are single points at those structures, at 510 eV. DD-PBE0 has 1/ε∞ = 0.246 of exact exchange, by the film's calculated ε∞, and HISS is a double range-separated hybrid. An even number of electrons was relaxed without spin, and then tested for a lower magnetic state in r²SCAN, but not in the hybrids. \"HSE06, relaxed\" has each structure converged again in HSE06. The search alone was at the k-point (½, ½, ½). A site is named by the metals about its O in the perfect film. The proton was relaxed from three starts on every O, and from more on the lower ones, with no anneal of the film. The hydride was relaxed in holes throughout the cell, and again about the lowest. A minimum or a hop wasn't kept if its atoms that move over 0.5 Å are 20 or more, and form a chain across the cell, and so join their own images. A glass can relax for good when it's disturbed. So at low or limiting minima the defect was undone and the film relaxed, and any gain of over 0.05 eV was added back there, and at each minimum that is nearer to that film than to the first. That test can miss a gain, so a low site may still owe some of its depth to one. It can also find a gain that a form hadn't taken, which puts that form too high. At −1, H was also searched throughout the cell as a hydroxyl beside two electrons that metals trap, mostly by drawing two metals together as the O between them made way. That search was at (¼, ¼, ¼), and passed over any form whose undoing left the glass itself lower. Each such form has its own correction for images. It had no hops, so how fast it arises is unknown. Hops between those minima were then tried in rounds, the likeliest to carry the flow first, by nudged elastic bands or from guessed saddles, and each saddle was converged and relaxed down both sides. It gets the lesser of their gains, and lies no lower than either. A converged elastic band also joins its own ends, at its top, and a low one that failed to was run longer, with twice the images. A band can step over a narrow saddle or a gain, or pass through a minimum or a hop that spans the cell, and so may join its ends too low. The search paired only minima whose O lie within 3.5 Å in the perfect film, and tried at most two hops between two O. But the film can shift two O together, so a last stage also allowed pairs whose O lie further apart, and any hop that was guessed to be low. It tried those that were likely to lower the way across, in up to six rounds. The long-range barrier is the top of the lowest way that was found from a site to its own periodic image, over the cell's lowest site, without the zero-point energy. The diffusivity D is that of one defect in equilibrium on the whole periodic network, as the mean of three axes. The search aims at the lowest way in any direction, so D is often that of one channel, which repeats from cell to cell. Rates are from harmonic transition-state theory with quantum modes and no thermal expansion, times Skodje and Truhlar's tunnelling factor for a parabolic barrier. A prefactor is one saddle's rate divided by exp(−barrier/kT), so it includes the zero-point energy, which the barrier leaves out. Every method's rate has r²SCAN's prefactor, in which any other mode within 15 cm⁻¹ of zero counts as 15. The modes are the whole cell's, at the search's settings. A site's share of the time includes its vibrations' free energy, and a rate from the lowest site counts only for that site's share. Only the sites and saddles that matter most were converged at 540 eV, and have their own hybrids and modes. The rest keep the search's energies, moved as those moved on average, though a hybrid can reorder them by a few tenths of an eV. A linear fit of ours, of the hybrids' energies to interatomic distances, then picked any further minima of charge +1 that a hybrid might put under the lowest, and up to three of those were converged too. One was passed over if it lay in another relaxed film, or if its own or a neighbour's undoing showed a gain in r²SCAN, or by that fit one of over half its depth in a hybrid. No value is the fit's. It also picked saddles to converge, where their assumed heights made a hybrid's way across seem too low or too high. A step's free energy is never taken as lower than that of either end. Where unconverged minima more than halved D in that way, the weightiest were converged too. A missed hop would make D too low, and a missed deeper site too high. A real film also has rarer and deeper sites than one cell, and other defects that trap, so fewer defects should move more slowly there. A formation energy has the Fermi level at the same method's conduction edge, with the atoms at rest, counts O from ½O₂ and H from ½H₂, and has Kumagai and Oba's correction for a charge's images, as the mean over the cell's converged structures at that charge. The level is the Fermi level at which the lowest forms that were found at the two charges tie, wherever they lie in the cell. It's counted from that edge, so one in the gap is negative. D at the edge is for the Fermi level at the conduction edge, if the proton freely becomes the cell's lowest hydride or, where that was searched, its lowest hydroxyl beside two trapped electrons, which are assumed not to move. It counts H's own three modes in each. A hydride can in fact hop, which may raise it by several decades where the (+1/−1) level is in the gap, while a lower form at −1 would lower it. In, Ga and Zn count as bonded to O within 2.65, 2.35 and 2.5 Å, and to H within 2.45, 2.2 and 2.25. A bond to O is broken or made if it passes that by 0.15 Å on both sides.", "film's_making": "The film is modelled by 8 cubic, periodic and stoichiometric cells of 168 atoms, with no surface and no hydrogen of their own. A learned potential cooled each from a melt, at 30 K/ps from 1,900 to 700 K, at no pressure. Most compositions were cooled more slowly, but those like this one then tend to crystallise. r²SCAN relaxed the cells to zero pressure, though a cube keeps a shear stress of about 1 GPa, and aged them: it put a vacancy (neutral, and +2) or a proton at each O, or a hydride beside each metal atom, relaxed, undid that and relaxed again, and kept any form that was over 0.04 eV lower with no O–O or metal–metal bond. A wider search can still find lower ones. A sputtered or ALD film isn't made so, and its structure may differ.", "known_errors": "In six cells of different compositions, r²SCAN's search went on with more starts at every O and about 70% more hops, but within its limits on which minima it pairs. That moved the barrier by at most 0.04 eV (3%), and D at 300 °C by at most 0.4 of a decade. An anneal by a learned potential, of 32 ps at up to 900 K, then led to a deeper site in two, by 0.12 and 0.18 eV (9 and 15% of the barrier, and about a decade in D), or in all six, by up to 0.5, if changes that span the cell count. In 14 cells the lowest site and the two weightiest saddles were converged again in a cell eight times as large, in r²SCAN at the lower cutoff and with no new search. The heights of 27 saddles moved by 0.12 eV (root mean square; 9% of the mean barrier), and by up to 0.3, while 1 didn't converge. None of those cells was of lowered density. Some of a site's depth in a hybrid may be a gain of the film's that r²SCAN lacks. The remaining tests were of single hops in such films. At the full cutoff and with opposite finite differences, 12 hops' r²SCAN prefactors moved by 0.08 of a decade (root mean square; 20%), but the harmonic approximation itself wasn't tested. At the same structures, 31 r²SCAN barriers differed in VASP by 0.05 eV (root mean square; 6%). Against the RPA at the same structures, 36 barriers of defects with H were on average 12% lower in r²SCAN, and 7 to 8% in HSE06 and DD-PBE0, while HISS's scattered by 12%. For 24 of bare vacancies, the root mean square difference was 5% in HSE06 and DD-PBE0, 10% in r²SCAN and 14% in HISS.", "lab_check": "For H⁺ in crystalline In₂O₃, HSE06's diffusivity at 450 °C was 6 times the measured one, within our bar of 30 times, but its activation energy was 44% (0.21 eV) too high, which misses our bar of 25%. In amorphous InGaZnO₄, HSE06's diffusivity (a geometric mean of eight cells) was off from four measured ones by a factor of 12 (from the logarithms' root mean square), within the bar of 30, being about 12 times too low at 100 °C and 19 times too high at 400. Its activation energy was 54% (0.44 eV) over the slope through those four, which misses the bar of 25%, and the other methods' were 46 to 68% over. The search was widened after the first comparison, in which HSE06 had a factor of 14 and 61%. The four are from one study, by way of a later paper's figure, of films rich in H whose ratio we took to be 1:1:1, and don't lie on one line: deuterium's slope up to 200 °C is 0.89 eV, and H's from 300 °C is 1.29. In crystalline ZnO, where we set no bar as measured slopes disagree, HSE06's diffusivity at 300 °C was about 85 times two measured ones, which traps may lower. Models of films' anneals and transistors' drift that were built on like calculations have missed their tests against measurements.", "cell": {"name": "cell 3", "atoms": "In48 Zn24 O96", "side_Å": 13.03, "film's_density_g/cm³": 6.48, "defects_per_cm³": "5e+20"}, "search": "432 relaxations and 401 tried hops (41 of them in the last stage) gave 377 minima and 302 saddles that were kept. Of those, 4 sites and 19 tops were converged at 540 eV and kept, which in r²SCAN at 300 °C have 99% of the defect's time and 91% of the resistance. The main ones are given.", "lowest_sites": [{"site": "O 82 (In2Zn)", "hydrogen": [{"nearest_O_Å": 0.992, "next_O_Å": 1.73, "between_those_O_Å": 2.72, "nearest_O's_metals": "In at 2.13 Å (6 O), In at 2.16 Å (6 O)", "Bader_charge_e": 0.62}], "film's_change": {"furthest_move": "Zn by 1.19 Å", "move_over_0.5_Å": "2 Zn, 5 O and 1 In", "bonds_broken": "4 In–O and 2 Zn–O", "bonds_made": "5 In–O and 2 Zn–O"}, "over_the_lowest_eV": {"r²SCAN": 0.0, "HSE06": 0.0, "DD-PBE0": 0.0, "HISS": 0.0, "HSE06, relaxed": 0.0}, "share_of_the_defect's_time_in_r²SCAN": {"100 °C": "56%", "400 °C": "45%"}}, {"site": "O 82 (In2Zn)", "hydrogen": [{"nearest_O_Å": 0.993, "next_O_Å": 1.74, "between_those_O_Å": 2.73, "nearest_O's_metals": "In at 2.13 Å (6 O), In at 2.16 Å (6 O)", "Bader_charge_e": 0.62}], "film's_change": {"furthest_move": "Zn by 1.18 Å", "move_over_0.5_Å": "1 Zn, 4 O and 1 In", "bonds_broken": "3 In–O and 1 Zn–O", "bonds_made": "3 In–O and 1 Zn–O"}, "over_the_lowest_eV": {"r²SCAN": 0.03, "HSE06": 0.08, "DD-PBE0": 0.08, "HISS": 0.11, "HSE06, relaxed": 0.09}, "share_of_the_defect's_time_in_r²SCAN": {"100 °C": "23%", "400 °C": "26%"}}], "lowest_way_across_in_r²SCAN": {"steps": 24, "sites": "O 156 (In3Zn), O 90 (InZn2), O 135 (Zn4), O 76 (Zn4), O 72 (InZn3), O 148 (InZn2), O 111 (In3Zn), O 154 (In2Zn2), O 156 (In3Zn)"}, "limiting_steps": [{"step": "the film rearranges about the defect", "top": "a saddle", "sites": ["In3"], "H_moves_Å": 0.07, "film's_change": {"furthest_move": "In by 1.48 Å", "move_over_0.5_Å": "1 In, 5 O and 1 Zn", "bonds_broken": "5 In–O", "bonds_made": "5 In–O and 1 Zn–O"}, "hydrogen": [{"nearest_O_Å": 0.984, "next_O_Å": 1.88, "between_those_O_Å": 2.85, "nearest_O's_metals": "In at 2.22 Å (6 O), In at 2.23 Å (5 O), In at 2.52 Å (6 O)", "Bader_charge_e": 0.56}], "atoms_within_3.5_Å_of_the_moving_H_xyz": "H 0.00 0.00 0.00; O -0.53 0.21 0.80; O 0.83 -0.65 -1.55; O 1.98 0.96 0.95; In 0.93 -0.58 2.28; In -2.49 -0.50 0.02; In 0.53 -2.46 -0.61; In 0.53 2.49 0.60; Zn 2.38 0.45 -1.04; O 1.03 2.05 -1.44; In -0.46 0.92 -2.53; O 0.07 -2.47 1.52; O -1.53 -2.30 -0.91; O -2.34 0.77 -1.57; O -1.45 2.92 0.47", "imaginary_wavenumber_cm⁻¹": 40, "over_the_lowest_site_eV": {"r²SCAN": 1.49, "HSE06": 1.58, "DD-PBE0": 1.58, "HISS": 1.7}, "prefactor_from_r²SCAN's_lowest_site_THz": {"100 °C": 0.99, "200 °C": 0.95, "300 °C": 0.93, "400 °C": 0.92}, "share_of_the_network's_resistance_in_r²SCAN": {"100 °C": "43%", "400 °C": "10%"}, "notes": ["Here, a run in relaxed HSE06 failed."]}, {"step": "the film rearranges about the defect", "top": "a saddle", "sites": ["In3"], "H_moves_Å": 0.4, "film's_change": {"furthest_move": "In by 1.49 Å", "move_over_0.5_Å": "1 In, 4 O and 1 Zn", "bonds_broken": "6 In–O and 1 Zn–O", "bonds_made": "6 In–O and 1 Zn–O"}, "hydrogen": [{"nearest_O_Å": 0.971, "next_O_Å": 2.15, "between_those_O_Å": 2.89, "nearest_O's_metals": "In at 2.23 Å (6 O), In at 2.34 Å (6 O), In at 2.48 Å (6 O)", "Bader_charge_e": 0.54}], "atoms_within_3.5_Å_of_the_moving_H_xyz": "H 0.00 0.00 0.00; O -0.33 0.40 0.82; O -0.86 -1.49 -1.30; In -2.39 -0.45 -0.25; In 1.22 -0.54 2.11; O 2.28 0.98 0.72; In 0.74 2.45 0.42; In 0.88 -2.46 -0.81; O 1.18 1.89 -1.62; O 0.38 -2.42 1.30; In -0.41 1.04 -2.75; O -2.23 1.04 -1.68; Zn 2.68 0.44 -1.23; O 1.93 -1.18 -2.03; O -1.22 3.06 0.33; O -2.64 -1.28 1.64", "imaginary_wavenumber_cm⁻¹": 53, "over_the_lowest_site_eV": {"r²SCAN": 1.69, "HSE06": 1.91, "DD-PBE0": 1.91, "HISS": 2.17, "HSE06, relaxed": 1.9}, "prefactor_from_r²SCAN's_lowest_site_THz": {"100 °C": 120.0, "200 °C": 100.0, "300 °C": 95.0, "400 °C": 92.0}, "share_of_the_network's_resistance_in_r²SCAN": {"100 °C": "19%", "400 °C": "40%"}}, {"step": "the film rearranges about the defect", "top": "a saddle", "sites": ["In3"], "H_moves_Å": 0.54, "film's_change": {"furthest_move": "O by 1.50 Å", "move_over_0.5_Å": "2 O and 1 Zn", "bonds_broken": "1 In–O and 1 Zn–O", "bonds_made": "3 In–O and 1 Zn–O"}, "hydrogen": [{"nearest_O_Å": 0.972, "next_O_Å": 2.5, "between_those_O_Å": 3.34, "nearest_O's_metals": "In at 2.22 Å (6 O), In at 2.24 Å (6 O), In at 2.32 Å (6 O)", "Bader_charge_e": 0.56}], "atoms_within_3.5_Å_of_the_moving_H_xyz": "H 0.00 0.00 0.00; O -0.08 0.60 0.76; In -2.22 1.03 0.28; O -1.00 -1.97 -1.17; In 1.40 -0.35 2.11; O 0.53 -2.17 1.28; In 0.94 -2.30 -0.86; O -1.91 1.00 -1.73; In 0.94 2.66 0.43; O 1.91 -0.90 -2.03; O 2.56 1.24 0.74; O 1.31 2.12 -1.62; In -0.16 1.18 -2.84; O -2.51 -0.83 1.59; Zn 2.79 0.63 -1.19; Zn -1.46 -2.50 1.53; O -1.18 3.05 0.31", "imaginary_wavenumber_cm⁻¹": 94, "over_the_lowest_site_eV": {"r²SCAN": 1.62, "HSE06": 1.81, "DD-PBE0": 1.81, "HISS": 2.07, "HSE06, relaxed": 1.83}, "prefactor_from_r²SCAN's_lowest_site_THz": {"100 °C": 130.0, "200 °C": 110.0, "300 °C": 98.0, "400 °C": 94.0}, "share_of_the_network's_resistance_in_r²SCAN": {"100 °C": "11%", "400 °C": "1%"}}, {"step": "the proton turns on its O", "top": "a saddle", "sites": ["In2Zn2"], "H_moves_Å": 1.99, "film's_change": {"furthest_move": "Zn by 1.08 Å", "move_over_0.5_Å": "1 Zn and 2 O", "bonds_broken": "1 Zn–O", "bonds_made": "1 In–O and 2 Zn–O"}, "hydrogen": [{"nearest_O_Å": 0.969, "next_O_Å": 2.25, "between_those_O_Å": 2.76, "nearest_O's_metals": "Zn at 1.97 Å (4 O), In at 2.27 Å (5 O), Zn at 2.44 Å (4 O), In at 2.59 Å (5 O)", "Bader_charge_e": 0.55}], "atoms_within_3.5_Å_of_the_moving_H_xyz": "H 0.00 0.00 0.00; O -0.33 -0.06 0.91; O 1.51 -1.60 -0.46; In 2.25 -0.09 0.76; In -2.22 -1.00 0.08; Zn -0.45 1.71 1.75; O -2.05 0.18 -1.70; O -0.59 2.63 -0.22; In -0.59 1.75 -2.15; O 2.32 1.53 -0.73; Zn 0.19 -2.19 1.97; In 1.34 -1.53 -2.59; O 0.77 0.55 -3.16; O 1.86 -1.44 2.34; O -1.55 -2.71 1.25", "imaginary_wavenumber_cm⁻¹": 131, "over_the_lowest_site_eV": {"r²SCAN": 1.62, "HSE06": 1.66, "DD-PBE0": 1.67, "HISS": 1.74, "HSE06, relaxed": 1.66}, "prefactor_from_r²SCAN's_lowest_site_THz": {"100 °C": 3.5, "200 °C": 3.6, "300 °C": 3.8, "400 °C": 3.9}, "share_of_the_network's_resistance_in_r²SCAN": {"100 °C": "4%", "400 °C": "2%"}, "sets_the_barrier_in": ["HSE06", "DD-PBE0"]}, {"step": "the film rearranges about the defect", "top": "a saddle", "sites": ["In2Zn2"], "H_moves_Å": 0.05, "film's_change": {"furthest_move": "In by 0.58 Å", "move_over_0.5_Å": "1 In", "bonds_broken": "1 In–O", "bonds_made": "1 In–O"}, "hydrogen": [{"nearest_O_Å": 1.008, "next_O_Å": 1.63, "between_those_O_Å": 2.58, "nearest_O's_metals": "Zn at 2.02 Å (4 O), Zn at 2.23 Å (4 O), In at 2.24 Å (5 O), In at 2.62 Å (6 O)", "Bader_charge_e": 0.6}], "atoms_within_3.5_Å_of_the_moving_H_xyz": "H 0.00 0.00 0.00; O -0.54 0.39 0.75; O 1.23 -0.84 -0.66; In 2.06 0.63 0.63; Zn -0.08 -1.52 1.81; In -2.46 -0.35 -0.15; Zn -0.64 2.28 1.45; O 1.71 -0.95 2.14; O -1.83 -2.09 1.04; In 1.11 -0.83 -2.81; O -2.32 0.83 -1.94; O 2.10 2.21 -0.95; O -0.91 3.18 -0.38; In -0.84 2.36 -2.32", "imaginary_wavenumber_cm⁻¹": 58, "over_the_lowest_site_eV": {"r²SCAN": 1.59, "HSE06": 1.65, "DD-PBE0": 1.66, "HISS": 1.79, "HSE06, relaxed": 1.67}, "prefactor_from_r²SCAN's_lowest_site_THz": {"100 °C": 0.96, "200 °C": 0.83, "300 °C": 0.76, "400 °C": 0.71}, "share_of_the_network's_resistance_in_r²SCAN": {"100 °C": "1%", "400 °C": "0%"}, "sets_the_barrier_in": ["HISS", "HSE06, relaxed"]}, {"step": "the proton moves to another O", "top": "a saddle", "sites": ["In2Zn2", "In3Zn"], "H_moves_Å": 2.28, "film's_change": {"furthest_move": "Zn by 1.02 Å", "move_over_0.5_Å": "1 Zn", "bonds_broken": "1 Zn–O", "bonds_made": "1 Zn–O"}, "hydrogen": [{"nearest_O_Å": 1.201, "next_O_Å": 1.27, "between_those_O_Å": 2.46, "nearest_O's_metals": "Zn at 1.96 Å (4 O), Zn at 2.07 Å (5 O), Zn at 2.08 Å (4 O), Zn at 2.20 Å (5 O)", "Bader_charge_e": 0.6}], "atoms_within_3.5_Å_of_the_moving_H_xyz": "H 0.00 0.00 0.00; O -1.12 -0.06 0.44; O 1.18 -0.14 -0.43; Zn -0.41 -1.96 0.00; Zn -1.39 1.83 0.00; O 0.40 -1.95 1.76; In 2.11 -0.43 1.57; O 0.88 1.14 2.29; O 0.36 2.73 -0.27; Zn -1.10 0.66 2.52; In 1.90 1.68 -1.28; O -1.28 -0.84 -2.68; Zn -2.97 -0.85 0.96; O 0.69 -2.83 -1.44; In 1.98 -1.37 -2.19; O -2.13 2.01 -1.73", "imaginary_wavenumber_cm⁻¹": 896, "over_the_lowest_site_eV": {"r²SCAN": 1.62, "HSE06": 1.75, "DD-PBE0": 1.75, "HISS": 1.9, "HSE06, relaxed": 1.77}, "prefactor_from_r²SCAN's_lowest_site_THz": {"100 °C": 120.0, "200 °C": 46.0, "300 °C": 25.0, "400 °C": 17.0}, "share_of_the_network's_resistance_in_r²SCAN": {"100 °C": "0%", "400 °C": "0%"}, "sets_the_barrier_in": ["r²SCAN"]}], "long-range_barrier_eV": {"r²SCAN": 1.62, "HSE06": 1.66, "DD-PBE0": 1.67, "HISS": 1.79, "HSE06, relaxed": 1.67}, "its_range_across_methods": {"eV": 0.17, "percent_of_their_mean": 10}, "that_barrier_plus_the_lowest_site's_formation_energy_eV": {"r²SCAN": -0.35, "HSE06": -0.26, "DD-PBE0": 0.02, "HISS": 0.1, "HSE06, relaxed": -0.24}, "level_(+1/−1)_between_the_lowest_forms,_with_H⁻_alone_at_−1,_from_the_conduction_edge_eV": {"r²SCAN": 1.46, "HSE06": 1.41, "DD-PBE0": 1.12, "HISS": 1.06, "HSE06, relaxed": 1.38}, "that_level_with_the_lower_of_H⁻_and_a_hydroxyl_beside_two_trapped_electrons_eV": {"r²SCAN": 0.98, "HSE06": 0.83, "DD-PBE0": 0.54, "HISS": 0.56, "HSE06, relaxed": 0.79}, "methods_agree_on_that_one's_sign": true, "diffusivity": {"100 °C": {"log10_of_D_in_cm²/s": {"r²SCAN": -22.6, "HSE06": -23.9, "DD-PBE0": -23.9, "HISS": -25.7, "HSE06, relaxed": -24.0}, "range_in_decades": 3.1, "log10_of_D_at_the_edge": "the same", "proton's_over_deuteron's_in_r²SCAN": 1.1}, "200 °C": {"log10_of_D_in_cm²/s": {"r²SCAN": -18.1, "HSE06": -19.2, "DD-PBE0": -19.3, "HISS": -20.7, "HSE06, relaxed": -19.4}, "range_in_decades": 2.6, "log10_of_D_at_the_edge": "the same", "proton's_over_deuteron's_in_r²SCAN": 1.1}, "300 °C": {"log10_of_D_in_cm²/s": {"r²SCAN": -15.2, "HSE06": -16.2, "DD-PBE0": -16.2, "HISS": -17.4, "HSE06, relaxed": -16.3}, "range_in_decades": 2.2, "log10_of_D_at_the_edge": "the same", "proton's_over_deuteron's_in_r²SCAN": 1.1}, "400 °C": {"log10_of_D_in_cm²/s": {"r²SCAN": -13.2, "HSE06": -14.0, "DD-PBE0": -14.0, "HISS": -15.1, "HSE06, relaxed": -14.1}, "range_in_decades": 1.9, "log10_of_D_at_the_edge": "the same", "proton's_over_deuteron's_in_r²SCAN": 1.2}}, "Arrhenius_fit_of_D": {"activation_energy_eV": {"r²SCAN": 1.56, "HSE06": 1.64, "DD-PBE0": 1.65, "HISS": 1.76, "HSE06, relaxed": 1.65}, "log10_of_D0_in_cm²/s": {"r²SCAN": -1.5, "HSE06": -1.7, "DD-PBE0": -1.7, "HISS": -1.9, "HSE06, relaxed": -1.7}}, "notes": ["The defect was undone at 80 minima of charge +1, and the film gained under 0.05 eV at each.", "The last stage ended with some hops still worth trying.", "At 1 of the converged sites and tops the run in relaxed HSE06 failed or moved away, so the HSE06 single point stands in, plus the others' mean change on relaxing."], "run_times": ["rough r²SCAN relaxations of a search, in our DFT code, 82 runs (168 atoms): 45 to 495 s each on 4 vCPUs (AMD EPYC, Intel Xeon).", "rough r²SCAN searches for saddles, from guesses or nudged elastic bands, with their descents, in our DFT code, 120 runs (169 atoms): 739 to 4,351 s each on 4 vCPUs (AMD EPYC, Intel Xeon).", "rough r²SCAN nudged elastic bands with twice the images, and their saddles and descents, in our DFT code, 3 runs (169 atoms): 533 to 822 s each on 8 vCPUs (AMD EPYC).", "rough r²SCAN searches for saddles, from guesses or nudged elastic bands, with their descents, in our DFT code, 41 runs (169 atoms): 92 to 775 s each on 8 vCPUs (AMD EPYC, Intel Xeon).", "rough r²SCAN relaxations of a search, in our DFT code, 4 runs (168 atoms): 50 to 92 s each on 8 vCPUs (AMD EPYC).", "r²SCAN relaxation and single point, in our DFT code, 3 runs (169 atoms): 12 to 15 s each on one H200.", "single points in HSE06, DD-PBE0, HISS, with the search for lower states, in our DFT code, 3 runs (169 atoms): 37 to 56 s each on one H200.", "HSE06 relaxation and single point, in our DFT code, 3 runs (169 atoms): 486 to 700 s each on 16 vCPUs (AMD EPYC, Intel Xeon).", "the whole cell's rough r²SCAN force constants, by finite differences, in our DFT code, 9 runs (169 atoms): 122 to 178 s each on one H200.", "single points in HSE06, DD-PBE0, HISS, with the search for lower states, in our DFT code, 6 runs (169 atoms): 719 to 4,388 s each on 16 vCPUs (AMD EPYC, Intel Xeon).", "r²SCAN saddle search and single point, in our DFT code, 6 runs (169 atoms): 13 to 19 s each on one H200.", "HSE06 saddle search and single point, in our DFT code, 2 runs (169 atoms): 25 to 27 s each on one H200.", "HSE06 saddle search and single point, in our DFT code, 4 runs (169 atoms): 666 to 1,592 s each on 16 vCPUs (AMD EPYC, Intel Xeon).", "r²SCAN saddle search and single point, in our DFT code, 13 runs (169 atoms): 202 to 402 s each on 8 vCPUs (AMD EPYC).", "single points in HSE06, DD-PBE0, HISS, with the search for lower states, in our DFT code, 14 runs (169 atoms): 40 to 63 s each on one H100.", "HSE06 saddle search and single point, in our DFT code, 12 runs (169 atoms): 28 to 40 s each on one H100.", "the whole cell's rough r²SCAN force constants, by finite differences, in our DFT code, 14 runs (169 atoms): 140 to 173 s each on one H100.", "the molecule H₂ in each method, in our DFT code (2 atoms): 141 s on 8 vCPUs (AMD EPYC).", "r²SCAN relaxation and single point, in our DFT code (169 atoms): 265 s on 8 vCPUs (Intel Xeon).", "HSE06 relaxation and single point, in our DFT code (169 atoms): 24 s on one H100."]}